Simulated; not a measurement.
{"series": "Ions by the loss of Me from MMe2(NiPr2), in the gas", "what_changes": "the central atom, M", "about": "These values are gathered from the members' own records, and the series may have further members that aren't given here. A pair of members is compared in the methods that have both. The methods disagree on it if two put it in opposite orders, each by more than any stated margin, and it's otherwise too close to tell if one is within that margin. Signs are counted likewise. A percentage is null where the mean size is within the margin. Agreement between methods doesn't show that they're right.", "quantities": [{"quantity": "the threshold at 0 K of dissociative attachment, with the electron on what is lost, in eV", "methods_and_checks": ["A threshold is the least energy that an electron has to bring for the parts at rest, with no barrier or resonance calculated, and a negative one means that the step gives out energy. Single points in PySCF, in a triple-zeta basis with diffuse functions (quadruple zeta for CCSD(T)), on ωB97X-D3(BJ) structures, with a shared spin–orbit shift and, unless the value is vertical, zero-point energy. A member may never have been made. Each ion has the lowest form that any start reached. Other isomers weren't searched for, and may lie lower. Thresholds of attachment aren't checked against measurements."], "members": [{"member": "e⁻ + BMe2(NiPr2) → BMe(NiPr2) + CH3⁻", "ωB97M-V": 4.26, "PBE0-D3(BJ)": 4.15, "r²SCAN-D4": 3.97, "B2GP-PLYP-D3(BJ)": 4.17}, {"member": "e⁻ + AlMe2(NiPr2) → AlMe(NiPr2) + CH3⁻", "ωB97M-V": 3.64, "PBE0-D3(BJ)": 3.47, "r²SCAN-D4": 3.38, "B2GP-PLYP-D3(BJ)": 3.53}, {"member": "e⁻ + GaMe2(NiPr2) → GaMe(NiPr2) + CH3⁻", "ωB97M-V": 3.25, "PBE0-D3(BJ)": 3.24, "r²SCAN-D4": 3.14, "B2GP-PLYP-D3(BJ)": 3.27}, {"member": "e⁻ + InMe2(NiPr2) → InMe(NiPr2) + CH3⁻", "ωB97M-V": 2.72, "PBE0-D3(BJ)": 2.69, "r²SCAN-D4": 2.54, "B2GP-PLYP-D3(BJ)": 2.7}, {"member": "e⁻ + SiMe2(NiPr2) → SiMe(NiPr2) + CH3⁻", "ωB97M-V": 1.91, "PBE0-D3(BJ)": 2.24, "r²SCAN-D4": 2.25, "B2GP-PLYP-D3(BJ)": 2.07}, {"member": "e⁻ + PMe2(NiPr2) → PMe(NiPr2) + CH3⁻", "ωB97M-V": 3.0, "PBE0-D3(BJ)": 2.99, "r²SCAN-D4": 2.84, "B2GP-PLYP-D3(BJ)": 2.96}, {"member": "e⁻ + AsMe2(NiPr2) → AsMe(NiPr2) + CH3⁻", "ωB97M-V": 2.59, "PBE0-D3(BJ)": 2.63, "r²SCAN-D4": 2.48, "B2GP-PLYP-D3(BJ)": 2.59}, {"member": "e⁻ + SbMe2(NiPr2) → SbMe(NiPr2) + CH3⁻", "ωB97M-V": 2.43, "PBE0-D3(BJ)": 2.47, "r²SCAN-D4": 2.33, "B2GP-PLYP-D3(BJ)": 2.44}], "agreement": {"margin": 0.05, "all methods": {"on_each_member's_sign": {"agree": 8, "disagree": 0}, "on_each_pair's_order": {"agree": 28, "disagree": 0}}, "PBE0-D3(BJ) against ωB97M-V": {"on_each_member's_sign": {"agree": 8, "disagree": 0}, "on_each_pair's_order": {"agree": 28, "disagree": 0}, "mean_difference": 0.01, "mean_absolute_difference_as_percent_of_the_mean_size": 3.1, "mean_absolute_difference_in_changes_between_members_as_percent_of_their_mean_size": 18.0}, "r²SCAN-D4 against ωB97M-V": {"on_each_member's_sign": {"agree": 8, "disagree": 0}, "on_each_pair's_order": {"agree": 28, "disagree": 0}, "mean_difference": -0.109, "mean_absolute_difference_as_percent_of_the_mean_size": 6.5, "mean_absolute_difference_in_changes_between_members_as_percent_of_their_mean_size": 22.1}, "B2GP-PLYP-D3(BJ) against ωB97M-V": {"on_each_member's_sign": {"agree": 8, "disagree": 0}, "on_each_pair's_order": {"agree": 28, "disagree": 0}, "mean_difference": -0.00875, "mean_absolute_difference_as_percent_of_the_mean_size": 1.9, "mean_absolute_difference_in_changes_between_members_as_percent_of_their_mean_size": 10.5}}}, {"quantity": "the threshold at 0 K of dissociative ionisation, in eV", "methods_and_checks": ["A threshold is the least energy that an electron has to bring for the parts at rest, with no barrier or resonance calculated, and a negative one means that the step gives out energy. Single points in PySCF, in a triple-zeta basis with diffuse functions (quadruple zeta for CCSD(T)), on ωB97X-D3(BJ) structures, with a shared spin–orbit shift and, unless the value is vertical, zero-point energy. A member may never have been made. Each ion has the lowest form that any start reached. Other isomers weren't searched for, and may lie lower. The check that follows covers only the members that are marked as within it. On 16 measured thresholds of dissociative ionisation (of halomethanes, three hydrides and three carbonyls), ωB97M-V is off by a mean of 0.25 eV (2.1%), which passes the limit of 3% that was set beforehand, as do its trends."], "members": [{"member": "e⁻ + BMe2(NiPr2) → BMe(NiPr2)⁺ + CH3 + 2 e⁻", "ωB97M-V": 9.37, "PBE0-D3(BJ)": 9.33, "r²SCAN-D4": 9.14, "B2GP-PLYP-D3(BJ)": 9.27}, {"member": "e⁻ + AlMe2(NiPr2) → AlMe(NiPr2)⁺ + CH3 + 2 e⁻", "ωB97M-V": 9.02, "PBE0-D3(BJ)": 8.91, "r²SCAN-D4": 8.83, "B2GP-PLYP-D3(BJ)": 8.97}, {"member": "e⁻ + GaMe2(NiPr2) → GaMe(NiPr2)⁺ + CH3 + 2 e⁻", "ωB97M-V": 8.73, "PBE0-D3(BJ)": 8.6, "r²SCAN-D4": 8.48, "B2GP-PLYP-D3(BJ)": 8.64}, {"member": "e⁻ + InMe2(NiPr2) → InMe(NiPr2)⁺ + CH3 + 2 e⁻", "ωB97M-V": 8.28, "PBE0-D3(BJ)": 8.11, "r²SCAN-D4": 7.96, "B2GP-PLYP-D3(BJ)": 8.13}, {"member": "e⁻ + SiMe2(NiPr2) → SiMe(NiPr2)⁺ + CH3 + 2 e⁻", "ωB97M-V": 9.22, "PBE0-D3(BJ)": 9.21, "r²SCAN-D4": 9.05, "B2GP-PLYP-D3(BJ)": 9.11}, {"member": "e⁻ + PMe2(NiPr2) → PMe(NiPr2)⁺ + CH3 + 2 e⁻", "ωB97M-V": 8.89, "PBE0-D3(BJ)": 8.89, "r²SCAN-D4": 8.67, "B2GP-PLYP-D3(BJ)": 8.74}, {"member": "e⁻ + AsMe2(NiPr2) → AsMe(NiPr2)⁺ + CH3 + 2 e⁻", "ωB97M-V": 8.72, "PBE0-D3(BJ)": 8.65, "r²SCAN-D4": 8.44, "B2GP-PLYP-D3(BJ)": 8.51}, {"member": "e⁻ + SbMe2(NiPr2) → SbMe(NiPr2)⁺ + CH3 + 2 e⁻", "ωB97M-V": 8.68, "PBE0-D3(BJ)": 8.55, "r²SCAN-D4": 8.35, "B2GP-PLYP-D3(BJ)": 8.42}], "agreement": {"margin": 0.05, "all methods": {"on_each_member's_sign": {"agree": 8, "disagree": 0}, "on_each_pair's_order": {"agree": 24, "disagree": 0, "too_close_to_tell": 4}}, "PBE0-D3(BJ) against ωB97M-V": {"on_each_member's_sign": {"agree": 8, "disagree": 0}, "on_each_pair's_order": {"agree": 24, "disagree": 0, "too_close_to_tell": 4}, "mean_difference": -0.0825, "mean_absolute_difference_as_percent_of_the_mean_size": 0.9, "mean_absolute_difference_in_changes_between_members_as_percent_of_their_mean_size": 18.4}, "r²SCAN-D4 against ωB97M-V": {"on_each_member's_sign": {"agree": 8, "disagree": 0}, "on_each_pair's_order": {"agree": 25, "disagree": 0, "too_close_to_tell": 3}, "mean_difference": -0.249, "mean_absolute_difference_as_percent_of_the_mean_size": 2.8, "mean_absolute_difference_in_changes_between_members_as_percent_of_their_mean_size": 17.3}, "B2GP-PLYP-D3(BJ) against ωB97M-V": {"on_each_member's_sign": {"agree": 8, "disagree": 0}, "on_each_pair's_order": {"agree": 25, "disagree": 0, "too_close_to_tell": 3}, "mean_difference": -0.14, "mean_absolute_difference_as_percent_of_the_mean_size": 1.6, "mean_absolute_difference_in_changes_between_members_as_percent_of_their_mean_size": 19.8}}}, {"quantity": "the threshold at 0 K of dissociative attachment, with the electron on what remains, in eV", "methods_and_checks": ["A threshold is the least energy that an electron has to bring for the parts at rest, with no barrier or resonance calculated, and a negative one means that the step gives out energy. Single points in PySCF, in a triple-zeta basis with diffuse functions (quadruple zeta for CCSD(T)), on ωB97X-D3(BJ) structures, with a shared spin–orbit shift and, unless the value is vertical, zero-point energy. A member may never have been made. Each ion has the lowest form that any start reached. Other isomers weren't searched for, and may lie lower. Thresholds of attachment aren't checked against measurements."], "members": [{"member": "e⁻ + BMe2(NiPr2) → BMe(NiPr2)⁻ + CH3", "ωB97M-V": 4.39, "PBE0-D3(BJ)": 4.32, "r²SCAN-D4": 4.11, "B2GP-PLYP-D3(BJ)": 4.33}, {"member": "e⁻ + AlMe2(NiPr2) → AlMe(NiPr2)⁻ + CH3", "ωB97M-V": 2.63, "PBE0-D3(BJ)": 2.53, "r²SCAN-D4": 2.44, "B2GP-PLYP-D3(BJ)": 2.59}, {"member": "e⁻ + GaMe2(NiPr2) → GaMe(NiPr2)⁻ + CH3", "ωB97M-V": 2.02, "PBE0-D3(BJ)": 2.0, "r²SCAN-D4": 1.83, "B2GP-PLYP-D3(BJ)": 2.03}, {"member": "e⁻ + InMe2(NiPr2) → InMe(NiPr2)⁻ + CH3", "ωB97M-V": 1.18, "PBE0-D3(BJ)": 1.11, "r²SCAN-D4": 0.9, "B2GP-PLYP-D3(BJ)": 1.08}, {"member": "e⁻ + SiMe2(NiPr2) → SiMe(NiPr2)⁻ + CH3", "ωB97M-V": 2.21, "PBE0-D3(BJ)": 2.22, "r²SCAN-D4": 2.08, "B2GP-PLYP-D3(BJ)": 2.23}, {"member": "e⁻ + PMe2(NiPr2) → PMe(NiPr2)⁻ + CH3", "ωB97M-V": 2.43, "PBE0-D3(BJ)": 2.39, "r²SCAN-D4": 2.19, "B2GP-PLYP-D3(BJ)": 2.37}, {"member": "e⁻ + AsMe2(NiPr2) → AsMe(NiPr2)⁻ + CH3", "ωB97M-V": 1.85, "PBE0-D3(BJ)": 1.83, "r²SCAN-D4": 1.64, "B2GP-PLYP-D3(BJ)": 1.82}, {"member": "e⁻ + SbMe2(NiPr2) → SbMe(NiPr2)⁻ + CH3", "ωB97M-V": 1.47, "PBE0-D3(BJ)": 1.47, "r²SCAN-D4": 1.3, "B2GP-PLYP-D3(BJ)": 1.46}], "agreement": {"margin": 0.05, "all methods": {"on_each_member's_sign": {"agree": 8, "disagree": 0}, "on_each_pair's_order": {"agree": 28, "disagree": 0}}, "PBE0-D3(BJ) against ωB97M-V": {"on_each_member's_sign": {"agree": 8, "disagree": 0}, "on_each_pair's_order": {"agree": 28, "disagree": 0}, "mean_difference": -0.0387, "mean_absolute_difference_as_percent_of_the_mean_size": 1.8, "mean_absolute_difference_in_changes_between_members_as_percent_of_their_mean_size": 4.3}, "r²SCAN-D4 against ωB97M-V": {"on_each_member's_sign": {"agree": 8, "disagree": 0}, "on_each_pair's_order": {"agree": 28, "disagree": 0}, "mean_difference": -0.211, "mean_absolute_difference_as_percent_of_the_mean_size": 9.3, "mean_absolute_difference_in_changes_between_members_as_percent_of_their_mean_size": 5.9}, "B2GP-PLYP-D3(BJ) against ωB97M-V": {"on_each_member's_sign": {"agree": 8, "disagree": 0}, "on_each_pair's_order": {"agree": 28, "disagree": 0}, "mean_difference": -0.0337, "mean_absolute_difference_as_percent_of_the_mean_size": 1.8, "mean_absolute_difference_in_changes_between_members_as_percent_of_their_mean_size": 4.5}}}]}